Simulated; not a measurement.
{"formula": "LiLa2NbO6", "space_group": "P2_1/c", "property": "quasiparticle band gap", "method": {"name": "G₀W₀ from r²SCAN with the DFT code's correction for the incomplete basis and the self-energy's off-diagonal terms, without phonons or spin–orbit coupling, but for the values that name the coupling", "program": "The DFT code, with the basis correction and the off-diagonal terms from", "known_error": "In our tests on 3 compounds of La or Th, G₀W₀ from r²SCAN with the basis correction and the off-diagonal terms missed 3 measured band gaps by 0.4 eV on average (by 7% in the median) and by 0.6 at worst, and was always too wide. Spin–orbit coupling was included in those tests."}, "notes": ["For the gap with spin–orbit coupling, each band edge is moved as the coupling moves it in r²SCAN.", "Excitons absorb light below this gap: by some tens of meV in a covalent semiconductor, by up to several tenths of an eV in an oxide, and by 1 to 4 eV where molecular ions or separate groups, such as NO₂⁻ or VO₄³⁻, hold them.", "Coordinates of k are in the reciprocal axes of the conventional cell."], "structure": {"cell": {"a": 5.62, "b": 5.776, "c": 9.712, "beta": 125.07}, "sites": [["Li", "2a", 0, 0, 0], ["La", "4e", 0.238, 0.0509, 0.7482], ["Nb", "2d", 0.5, 0, 0.5], ["O", "4e", 0.1677, 0.1901, 0.454], ["O", "4e", 0.2603, 0.7156, 0.4482], ["O", "4e", 0.3531, 0.0311, 0.2596]], "relaxed_in": "r²SCAN", "starting_structure": "a calculated one from the Open Quantum Materials Database"}, "values": {"band_gap_eV": 5.43, "gap_type": "indirect", "valence_top_at": "zone-boundary point k = (0, 0.5, 0)", "conduction_bottom_at": "Γ", "least_direct_gap_eV": 5.53, "least_direct_gap_at": "near k = (0.2, 0, −0.12)", "numerical_error_eV": 0.26, "quasiparticle_weight_at_valence_top": 0.76, "quasiparticle_weight_at_conduction_bottom": 0.79, "gap_between_the_same_states_in_r²SCAN_eV": 3.95, "gap_between_the_same_states_with_bare_exchange_eV": 15.1, "band_gap_with_spin_orbit_eV": 5.43, "least_direct_gap_with_spin_orbit_eV": 5.52}, "ground_state": {"method": "r²SCAN", "program": "dft", "energy_above_hull_meV_per_atom": 5, "band_gap_eV": 3.95, "magnetic_order": "none"}, "notes_on_the_results": {"notes": ["On 24 k-points, with the screening and the empty bands cut off at 100 eV, G₀W₀'s gap is an unconverged 5.48 eV between the two states that form the edges with the basis correction, but before the bands mix. Extrapolating the mesh, from 8 and 24 points, changes that by 0.00 eV. The DFT code's own correction for the incomplete basis, taken from two further runs on that finer mesh, one without it and one with it and with the program's own choice of bands and screening cutoff, changes it by +0.09 eV. The self-energy's off-diagonal terms, which let the bands mix, are from one more run on that mesh, with more bands, and change the gap by −0.13 eV. The numerical error is about ±0.26 eV, mostly from the basis. The basis's share of that error isn't measured for this crystal, but is taken as 40% of the correction, and at least 0.25 eV. That of the mixing is taken as 1% of the gap.", "r²SCAN can mix the empty f levels of La with the d levels, which the off-diagonal terms can undo.", "The weights Z, the gaps between the same states and any remark on the bands' order are for the states before they mix.", "The compact f levels of La converge very slowly with the basis in GW, so where they form a band edge, the gap rests on the DFT code's correction for that basis, and may be off by a few tenths of an eV.", "Spin–orbit coupling changes r²SCAN's gap by under 0.02 eV.", "The quasiparticle equation is linearised, but for the off-diagonal terms' effect, which is the difference between its roots with and without them. The weights Z are from the runs without the basis correction.", "The DFT code gives the quasiparticle levels and their correction for the basis, and our own scripts extrapolate them in k-points and interpolate them onto a denser mesh of k-points."]}, "run_times": {"this_property": ["G₀W₀@r²SCAN quasiparticle energies with their ground state (20 atoms, 8 k-points, 660 bands, 100 eV screening cutoff): 87 s on 4 vCPUs (Intel Xeon).", "G₀W₀@r²SCAN quasiparticle energies with their ground state (20 atoms, 24 k-points, 660 bands, 100 eV screening cutoff): 79 s on 16 vCPUs (Intel Xeon).", "r²SCAN single point with band energies, 2 runs (20 atoms, 36 k-points): 18 s (bands at 2 k-points) and 20 s (bands at 8 k-points) on 4 vCPUs (Intel Xeon).", "G₀W₀@r²SCAN quasiparticle energies without the basis correction, with their ground state (20 atoms, 24 k-points, 660 bands, 100 eV screening cutoff): 2.1 min on 4 vCPUs (Intel Xeon).", "G₀W₀@r²SCAN quasiparticle energies with the basis correction, with their ground state (20 atoms, 24 k-points, 478 bands, 101 eV screening cutoff): 2.4 min on 4 vCPUs (Intel Xeon).", "G₀W₀@r²SCAN quasiparticle energies with the basis correction and off-diagonal terms, with their ground state (20 atoms, 24 k-points, 605 bands, 101 eV screening cutoff): 10 min on 4 vCPUs (Intel Xeon).", "r²SCAN+SOC single point with band energies (20 atoms, 36 k-points, with a search for the band edges over many further k-points): 14 s on 16 vCPUs (AMD EPYC).", "Together these used 91 vCPU-minutes."]}}